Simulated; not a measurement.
{"formula": "ZrFe3", "space_group": "P6_3/mmc", "property": "magnetic ground state among collinear orders", "method": {"name": "r²SCAN", "program": "dft", "known_error": "On metals of V to Ni other than oxides and halides in our tests, it told rightly whether a magnet has a net moment or is an antiferromagnet in 82 of 96, made strong magnets' net moments 14% too large on average, and gave moments to 13 of 22 that have no magnetic order. Its competing phases and elements may have used any of our builds. Put on one zero, their energies agreed within 0.13 meV per atom in nine of ten, but about one magnetic run in fifty ended in another state."}, "notes": ["The moments are spins alone, and a site's is that within a sphere whose radius is about 0.4 of its atom's shortest bond.", "A label such as Zr1 counts that element's sites, in the structure's order.", "Moments that are too large can reverse the polarisation's sign, as they do in iron.", "r²SCAN puts the magnetic metals Cr, Fe and Co too low in energy beside many of their compounds, so one that has been made can seem unstable, most of all where that element is among its competing phases.", "In our tests r²SCAN made most magnetic metals' net moments too large, a few by over half. A weak moment can be several times too large, and even a large one may not be real."], "caution": "Some of these results are doubtful; see the notes after them.", "structure": {"cell": {"a": 4.97, "c": 16.04}, "sites": [["Zr", "2c", "1/3", "2/3", 0.25], ["Zr", "4f", "1/3", "2/3", 0.0373], ["Fe", "2a", 0, 0, 0], ["Fe", "2b", 0, 0, 0.25], ["Fe", "2d", "1/3", "2/3", 0.75], ["Fe", "12k", 0.1673, 0.3346, 0.6253]], "relaxed_in": "r²SCAN", "starting_structure": "a calculated one from the Alexandria database"}, "values": {"magnetic_order": "ferrimagnetic", "kind_of_order_is_decided_in_this_method": true, "net_moment_μB_per_formula_unit": 6.04, "magnetisation_T": 1.23, "site_moments_μB": {"Zr1": -0.63, "Zr2": -0.7, "Fe1": 2.46, "Fe2": 2.68, "Fe3": 2.61, "Fe4": 2.53}, "spin_polarisation_at_fermi_level_percent": -3, "list_of_orders": [{"order": "parallel spins on Fe1, Fe2, Fe3 and Fe4 with Zr1 and Zr2 opposed", "energy_meV_per_magnetic_atom": 0}, {"order": "spins opposed in all of the Fe3–Fe4 pairs at 2.46 Å, all of the Fe2–Fe4 pairs at 2.46 Å and none of the Fe1–Fe4 pairs at 2.47 Å", "energy_meV_per_magnetic_atom": 207}, {"order": "spins opposed in all of the Fe3–Fe4 pairs at 2.46 Å, none of the Fe2–Fe4 pairs at 2.46 Å and half of the Fe1–Fe4 pairs at 2.47 Å", "energy_meV_per_magnetic_atom": 234}]}, "ground_state": {"method": "r²SCAN", "program": "dft", "energy_above_hull_meV_per_atom": 24}, "notes_on_the_results": {"notes": ["By their coarse meshes of k-points, the list's energies can be several meV off.", "The polarisation is averaged over about 0.1 eV, and is negative since it favours the minority spin.", "This is the lowest state found from 15 collinear starts. The list's distances and energies, per Fe, are from rougher runs with fewer k-points, on the structure relaxed from parallel spins. With the two compared states relaxed and with the full k-points, the best other state whose large spins aren't parallel lies 195 meV per Fe higher. The list leaves out further states, from +276 up."]}}